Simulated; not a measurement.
{"formula": "NdBi3O4Br4", "space_group": "Amm2", "property": "band gap", "method": {"name": "HSE06, without phonons or spin–orbit coupling, but for the values that name the coupling", "program": "Our DFT code (and our DFT code for the ground state's spin–orbit coupling)", "known_error": "In our tests on 56 compounds of Tl, Pb or Bi, HSE06 without spin–orbit coupling missed the measured gap by 0.5 eV on average, and was usually too wide."}, "notes": ["Real 4f levels can lie within the gap, and absorb light below it.", "In our tests on 16 gaps under 4 eV, HSE06 with the coupling was 0.2 eV narrower than measured on average, and it can be 1 eV narrower in an ionic crystal.", "Coordinates of k are in the reciprocal axes of the conventional cell.", "The remaining notes are on the crystal's structure and ground state.", "Nd is calculated as trivalent, with its 4f electrons held in the core, so their moment and levels are left out. Its PAW file is pslibrary's, regenerated with an added f projector that was set by agreement with VASP."], "caution": "The crystal's structure or ground state is in some doubt; see the notes after the results.", "structure": {"cell": {"a": 3.939, "b": 7.883, "c": 16.188}, "sites": [["Nd", "2a", 0, 0, 0], ["Bi", "2a", 0, 0, 0.4913], ["Bi", "4e", 0.5, 0.2467, 0.8429], ["O", "2b", 0.5, 0, 0.4193], ["O", "2b", 0.5, 0, 0.9179], ["O", "4d", 0, 0.2439, 0.4186], ["Br", "2a", 0, 0, 0.2465], ["Br", "2a", 0, 0, 0.7454], ["Br", "4e", 0.5, 0.2387, 0.0904]], "relaxed_in": "r²SCAN+rVV10", "starting_structure": "a calculated one, made by putting other elements into a structure from the Materials Project or the Crystallography Open Database and relaxing it with the learned potential PET-OMat"}, "values": {"band_gap_eV": 3.24, "gap_type": "indirect", "valence_top_at": "zone-boundary point k = (0.5, 0, 1)", "conduction_bottom_at": "zone-boundary point k = (0, 0, 1)", "least_direct_gap_eV": 3.29, "least_direct_gap_at": "zone-boundary point k = (0, 0, 1)", "band_gap_with_spin_orbit_eV": 2.81, "least_direct_gap_with_spin_orbit_eV": 2.86}, "ground_state": {"method": "r²SCAN+rVV10", "program": "Our DFT code, and our DFT code for spin–orbit coupling", "energy_above_hull_meV_per_atom": 0, "band_gap_eV": 2.7, "band_gap_with_spin_orbit_eV": 2.27, "magnetic_order_without_4f_moments": "none"}, "notes_on_the_results": {"notes": ["The gap with spin–orbit coupling is HSE06's, less the 0.43 eV that the coupling takes from the gap in r²SCAN+rVV10 on this structure. That is only an estimate. The least direct gap with it is estimated in the same way. HSE06 itself wasn't run with the coupling, which the build that ran it can't add with 4f electrons in the core.", "The remaining notes are on the crystal's structure and ground state.", "The crystal's relaxation moved far from the starting structure.", "The earlier builds can't add it with PAW files that hold 4f electrons in the core. The two runs' gaps are 2.27 eV with the coupling and 2.70 eV without it, and the gap that is given adds that change to the ground state's own."]}, "run_times": {"this_property": ["Our DFT code, HSE06 single point with band energies (12 atoms, 32 k-points, bands at 3 k-points): 77 s on 16 vCPUs (Intel Xeon)."]}}